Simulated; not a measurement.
{"property": "migration barrier, by several methods", "host": "BAs", "host_structure": "zinc-blende", "defect": "interstitial W", "charge": 0, "unpaired_electrons": 0, "definition": "The highest point of the lowest path that was found on which the guest can travel without end in at least one direction, counted from the defect's lowest form (a form is a relaxed local minimum), at a fixed charge and spin. As for diffusion in equilibrium, the path needn't pass through that form, though a guest that starts there has to get out of it first. The guest may take a host atom's site while that atom stays beside it (within 3.3 Å for the lowest form, unless the path has a lower one, and about 4.7 Å on the way, or 0.3 Å more in the larger cell). It leaves out the energy to form the defect, and any trapping at others. That path is r²SCAN's, for travel in all three dimensions. A rough first look in r²SCAN tried the charges +4, +3, +2, +1 and 0. This one was taken as the lowest of those over part of the gap. It needn't be the stable one at a given Fermi level.", "in_every_method": "The structures are r²SCAN's, in fixed supercells on the host's r²SCAN lattice, and the other methods' values are at those. A method shares the doubts of those that it builds on. There is no zero-point, thermal or spin–orbit term, and the two functionals have no added dispersion term. The values are for supercells with no spin polarisation, and a state with opposite moments on two parts of the defect can be lower.", "check_against_measurements": "Only the two functionals were set against measurements of anything like this defect. The search can miss a lower form or path, which no later method would mend, and a measured barrier can include trapping or be along a harder direction.", "methods": [{"method": "r²SCAN", "program": "dft", "how": "Plane-wave PAW DFT, on the host's r²SCAN lattice, with the supercell fixed and all atoms free. Forms were relaxed from many starts and joined by climbing-image elastic bands, in r²SCAN at 420 eV, in 64 sites with 2×2×2 k-points. The search then went on from its low forms and hops in 216 sites with one mean-value k-point. In all it took 76 relaxations and 55 bands in r²SCAN. r²SCAN's barrier is from single points on the deciding structures, at 520 eV with 2×2×2 k-points. Those runs were made earlier, and aren't among the times below.", "known_error": "It missed 10 loosely measured barriers of interstitials, most in nitrides, by 0.43 eV on average (at worst 1.15 too low).", "doubts": ["Some of these results are doubtful; see the notes after them."], "barrier_eV": 3.42, "notes_on_the_results": {"doubts": ["In r²SCAN the search met a form with two or more host atoms on other elements' sites, 2.8 eV under the path's top. It doesn't follow such forms, and a path through them could be lower."]}}, {"method": "HSE06", "program": "dft", "how": "r²SCAN's value, plus the change from r²SCAN to HSE06 in self-consistent single points, in 64 sites at 520 eV with 2×2×2 k-points.", "known_error": "With its own structures it did about as well as r²SCAN on those.", "doubts": ["Some of these results are doubtful; see the notes after them."], "barrier_eV": 3.49, "notes_on_the_results": {"doubts": ["r²SCAN's value in the smaller cell, where this and the later corrections are taken, differs from the larger cell's by 0.29 eV."]}}, {"method": "RPA+ on r²SCAN's orbitals", "program": "dft", "how": "r²SCAN's value, plus the change from r²SCAN to exact exchange with random-phase correlation and a local short-range correction, evaluated once on r²SCAN's orbitals. That is for the whole cell of 64 sites at 500 eV, without the cores' correlation, at the one k-point (½, ½, 0).", "known_error": "It wasn't checked on this sort of defect, and was no nearer than r²SCAN to other guests' measured barriers. Another k-point moved its change by up to 0.24 eV in a test with a small gap, and by 0.03 or less in four others.", "barrier_eV": 3.33, "each_run_with_its_scf": ["16.1 minutes on 32 vCPUs, with 18 GiB", "12.9 minutes on 32 vCPUs, with 18 GiB"]}, {"method": "RPA+ on HSE06's orbitals", "program": "dft", "how": "HSE06's value, plus the change from HSE06 to exact exchange with random-phase correlation and a local short-range correction, evaluated once on HSE06's orbitals. That is for the whole cell of 64 sites at 500 eV, without the cores' correlation, at the one k-point (½, ½, 0).", "known_error": "It wasn't checked on this sort of defect, and was no nearer than r²SCAN to other guests' measured barriers. Other k-points moved its change by up to 0.05 eV in five hops in Si and Ge.", "barrier_eV": 3.39, "each_run_with_its_scf": ["15.8 minutes on 32 vCPUs, with 22 GiB", "15.1 minutes on 32 vCPUs, with 22 GiB"]}, {"method": "CCSD(T) embedded in RPA+", "program": "dft", "how": "The value in RPA+ on HSE06's orbitals, plus the change when coupled cluster with singles, doubles and perturbative triples replaces it for 86 electrons on and around 1 W, 6 B and 4 As, in the same cell and at the same k-point. It keeps about 8 to 11 virtual natural orbitals for each occupied one, with an MP2 correction for more. The rest of the crystal stays in RPA+.", "known_error": "It wasn't checked on this sort of defect, and was no nearer than r²SCAN to other guests' measured barriers. A larger region or more virtual orbitals moved it by up to 0.03 eV in five simple closed-shell hops.", "doubts": ["Some of these results are doubtful; see the notes after them."], "barrier_eV": 3.43, "each_run_with_its_scf_and_rpa": ["114.4 minutes on 60 vCPUs, with 52 GiB", "74.3 minutes on 60 vCPUs, with 51 GiB"], "notes_on_the_results": {"doubts": ["The region's orbitals weren't clearly set apart from the rest in both structures, so the two regions may not be alike.", "The program warned of embedding_orbital_count_uncertain, as given below."]}}], "warnings_in_those_runs": {"correlation_precision": "With these settings, the correlated method runs partly below double precision.", "embedding_orbital_count_uncertain": "The ccsd_t region doesn't have a well-defined number of occupied orbitals, so its energy can jump between runs."}, "structures": {"about": "r²SCAN's places in the smaller cell, in Å, of the atoms near the change, at the minimum and then at the saddle, where like atoms are paired by nearness. The saddle needn't lie beside the minimum, so the arrows needn't show a single hop, and an atom's periodic image may be nearer to the guest than the place that is shown. A star marks CCSD(T)'s region.", "unit_cell_ang": [[4.784, 0.0, 0.0], [0.0, 4.784, 0.0], [0.0, 0.0, 4.784]], "supercell_ang": [[0.0, 0.0, 9.568], [9.568, 0.0, 0.0], [0.0, 9.568, 0.0]], "atoms": ["W* 0.00 0.00 0.00 → -0.52 0.64 -0.74", "B* -1.23 1.25 -1.24 → 0.30 2.45 -1.15", "As* 0.00 2.56 0.00 → -0.05 2.50 0.72", "B* 1.22 3.62 -1.22 → 1.29 3.66 -1.51", "B* -1.22 3.62 1.22 → -1.37 3.73 1.44", "B* 1.24 1.23 1.25 → 1.23 1.15 1.43", "As* -2.41 2.41 -2.40 → -2.23 2.24 -2.28", "B* 1.24 -1.24 -1.24 → 1.16 -1.15 -1.26", "B* -1.24 -1.24 1.23 → -1.24 -1.19 1.22", "As* 0.00 0.01 -2.56 → 0.19 -0.09 -2.83", "As* -2.56 -0.01 0.01 → -2.62 -0.01 0.16", "As 2.56 0.00 0.00 → 2.36 0.08 -0.02", "As 0.00 -2.56 0.00 → -0.04 -2.39 -0.04", "As 0.01 0.01 2.56 → -0.01 -0.06 2.48", "As 2.40 2.40 -2.40 → 2.50 2.42 -2.54", "As 0.00 4.78 -2.41 → 0.01 4.84 -2.50", "As 0.00 4.78 2.41 → -0.02 4.86 2.46", "As -2.40 2.40 2.40 → -2.49 2.42 2.48", "B -1.19 3.59 -3.59 → -1.19 3.55 -3.57", "As 2.41 2.41 2.41 → 2.46 2.39 2.48", "B 1.22 1.22 -3.62 → 1.35 1.22 -3.79", "As 2.41 4.78 0.00 → 2.34 4.74 -0.06", "As -2.41 4.79 0.00 → -2.39 4.78 0.01"]}, "run_times": ["r²SCAN single point, in the DFT code, 2 runs (65 atoms): 19 to 20 s each on 16 vCPUs (AMD EPYC).", "HSE06 single point, in the DFT code, 2 runs (65 atoms): 82 to 83 s each on 16 vCPUs (AMD EPYC).", "RPA+ single point on r²SCAN's orbitals, in the DFT code, 2 runs (65 atoms): 776 to 971 s each on 32 vCPUs (AMD EPYC).", "RPA+ single point on HSE06's orbitals, in the DFT code, 2 runs (65 atoms): 907 to 947 s each on 32 vCPUs (AMD EPYC).", "CCSD(T) within RPA+ single point on HSE06's orbitals, in the DFT code, 2 runs (65 atoms): 4,462 to 6,866 s each on 60 vCPUs (Intel Xeon)."]}